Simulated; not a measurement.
{"step": "CH3N(CH2)CH3* → CH3N(CH2)CH2* + H*", "face": "θ-CuAl₂(101)", "about": "Part of a network of reactions for the thermal atomic layer deposition of CuAl2 on itself. The slab was cut from the crystal at rev-vdW-DF2's lattice (a = 6.044, c = 4.870 Å), and is 6.3 Å thick, with its lowest 42% of atoms held and Al and Cu outermost. In rev-vdW-DF2 its surface energy is 20% above that of the lowest face that was tried, (001), at chemical potentials midway between those of the film's equilibria with its two neighbouring solids. In rev-vdW-DF2's tests of this slab with Cl, CO and an adatom, a finer k-mesh than the energies' moved an energy of adsorption by up to 0.03 eV (2.5%), a wider cell (where the site was the same) by 0.01 eV (1.1%), and more held layers by 0.11 eV (10.4%), where the percentages are of those energies' mean size. By rev-vdW-DF2's static energies this ending would take up more Al even at the film's Al-poor limit, so a lone fragment here binds to a face that would probably be partly covered. The film is taken to be this form of the crystal, though it may grow in another, or be amorphous.", "method": "Plane-wave PAW DFT in our DFT code. rev-vdW-DF2 made the structures and vibrations, from starts that learned potentials proposed, and r²SCAN+rVV10, optB88-vdW and RPBE are single points on those structures. optB88-vdW is close kin to rev-vdW-DF2, so their agreement shows little, and RPBE has no dispersion, so it binds large fragments too weakly. A star marks what is adsorbed. Each fragment is alone in its cell on a clean face, where a film that grows is crowded and rough. Energies are electronic, with no zero-point energy unless they say so. The slab is Al48Cu24, with its lowest 30 atoms held, in a cell of 1.41 nm² by 22.5 Å, with a dipole correction. Its k-mesh is 2×2 shifted for structures and 3×3 shifted for energies, which are extrapolated from a Gaussian smearing of 0.2 eV. Each energy had a search for lower electronic states. rev-vdW-DF2's also tested for a magnet, and the other methods have spin only where it found one. Wavenumbers are with the slab held still, so by the reduced mass the stretch of a bond to one of its atoms is too low, by up to about half where that atom is much the lighter. Reactants and products are each at their lowest found, and apart, from runs that aren't among those timed here. Atoms count as bonded within 1.22 times the sum of their covalent radii plus 0.1 Å, and hollows of different stacking aren't told apart.", "search": "The learned potential PET-MAD began 18 scans and 40 guesses with the bonds half made, and refined the lowest, which it also tried at 24 other places. Another learned potential climbed from 32 copies of the lowest tops. DFT tried 3 of the lowest paths, and a lower one may exist. Moves between sites and conformers are taken to be faster than the step. One calculator jumped between all these structures, which is the likely cause of any warning on its trajectory's energy.", "known_errors": ["Against 15 barriers of small molecules on Ru, Rh, Ir and NiAl, derived from measurements (three are those of functionals that match molecular beams, one of them RPBE), the mean absolute error was 0.41 eV (46% of the mean size) in rev-vdW-DF2, 0.50 (55%) in r²SCAN+rVV10, 0.35 (39%) in optB88-vdW and 0.16 (18%) in RPBE. On average rev-vdW-DF2 put the 7 from the gas 0.56 eV (77%) too low, the 5 splittings on the surface 0.29 eV (31%) too low and the 3 recombinations 0.28 eV (22%) too high. In rev-vdW-DF2, 29 differences between them of over 0.2 eV (0.87 on average) were 58% off, and 86% had the right sign. So rev-vdW-DF2 missed our pass mark (0.2 eV and 25%, with differences under 50% off and 85% right in sign). RPBE met it. Trends between faces are barely tested. No measured case had a halogen, a precursor or a large ligand, or was on Mo or a silicide.", "A random 162 steps were searched again on PET-MAD alone, about three times as hard and from another seed. In rev-vdW-DF2 its top was over 0.1 eV lower (about 14% of a typical barrier) in 24, and that much higher in 11. Only 10 of the lower ones were converged saddles that lead to the products, and those were at most 0.5 eV lower.", "As a test of the program alone, VASP made r²SCAN+rVV10 single points on the same structures for 1099 steps of smaller fragments without spin. Its barriers differed from our DFT code's by a mean 0.004 eV (0.6% of their mean size), and by at most 0.03."], "outcome": "The top is a saddle that was converged on DFT's forces, with a negative curvature along its mode. DFT relaxations from its two sides gave the structures before and after it. Those could stop at 0.05 eV/Å, so either may be a shelf and no true minimum.", "top_above_the_reactants_eV": {"rev-vdW-DF2": 1.11, "r²SCAN+rVV10": 1.12, "optB88-vdW": 1.17, "RPBE": 0.97, "range": "0.20 eV, 18% of their mean size (0.06 eV without RPBE)"}, "reaction_energy_eV": {"rev-vdW-DF2": 0.46, "r²SCAN+rVV10": 0.5, "optB88-vdW": 0.47, "RPBE": 0.52, "range": "0.06 eV, 12% of their mean size (0.04 eV without RPBE)", "signs": "agree"}, "rates": {"about": "By transition-state theory, at kT/h over the highest in free energy of the top and the two sides, with no tunnelling, diffusion or count of equivalent paths. Where two fragments meet, a constant is per site, and is to be multiplied by both coverages. The adsorbate's atoms vibrate harmonically on a rigid slab, with imaginary modes and those under 50 cm⁻¹ raised to that, which understates the entropy of what is loosely bound.", "°C": [200, 300, 400], "forward": {"rev-vdW-DF2_zero_point_change_to_the_top_eV": -0.19, "rev-vdW-DF2_prefactor_over_the_top_at_300_°C_per_s": "4.4e+13", "log10_rate_constant_per_s": {"rev-vdW-DF2": [3.7, 5.5, 6.8], "r²SCAN+rVV10": [3.6, 5.4, 6.7], "optB88-vdW": [3.1, 5.0, 6.4], "RPBE": [5.2, 6.8, 7.9], "range": [2.1, 1.8, 1.5], "range_without_RPBE": [0.6, 0.5, 0.4]}}, "backward": {"rev-vdW-DF2_zero_point_change_to_the_top_eV": -0.03, "rev-vdW-DF2_prefactor_over_the_top_at_300_°C_per_s": "1.3e+14", "log10_rate_constant_per_s": {"rev-vdW-DF2": [7.4, 8.6, 9.5], "r²SCAN+rVV10": [7.7, 8.9, 9.7], "optB88-vdW": [6.9, 8.3, 9.2], "RPBE": [9.6, 10.5, 11.1], "range": [2.7, 2.2, 1.9], "range_without_RPBE": [0.8, 0.6, 0.5]}}}, "in_rev-vdW-DF2": {"apart": {"CH3N(CH2)CH3*": "C to 1 Al; N to 1 Cu", "CH3N(CH2)CH2*": "C to 1 Al and 1 Cu; N to 1 Al; C to 1 Al", "H*": "H to 1 Al and 1 Cu"}, "along_the_path": {"before": {"eV_against_the_top_on_the_structures_mesh": -0.73, "parting_C5–H7_Å": 1.13, "bonded": "C to 1 Al"}, "top": {"eV_against_the_top_on_the_structures_mesh": 0.0, "parting_C5–H7_Å": 1.83, "bonded": "C to 1 Al; H to 1 Cu"}, "after": {"eV_against_the_top_on_the_structures_mesh": -0.1, "parting_C5–H7_Å": 2.52, "bonded": "C to 1 Al; H to 1 Al and 1 Cu"}}, "at_the_top": {"bonds_to_the_slab_Å": {"C1–Al(s)": [2.1], "H7–Cu(s)": [1.66]}, "own_bonds_Å": {"C1–N4": 1.44, "N4–C5": 1.33, "N4–C9": 1.46}, "bader_charge_e": -0.59, "bader_charges_e": {"C1": -0.2, "N4": -1.12, "C5": 0.49, "C9": 0.33}, "work_function_eV": {"clean": 4.6, "with_it": 3.71}, "d_band_centre_of_the_bonded_atoms_when_clean_eV": -3.3, "largest_move_of_a_slab_atom_Å": 0.14, "wavenumbers_cm-1": "698i 55 69 102 122 152 194 351 423 465 486 566 650 764 842 894 991 1064 1086 1095 1145 1304 1322 1384 1396 1411 1423 1447 1515 2860 2965 3004 3039 3058 3061 3168", "structure_Å": "C1 0.00 0.00 2.05; H2 -0.74 -0.78 2.27; H3 0.99 -0.31 2.41; N4 -0.38 1.24 2.67; C5 -1.63 1.69 2.60; H6 -1.85 2.62 3.13; H7 -2.07 2.64 1.09; H8 -2.43 0.97 2.46; C9 0.70 2.19 2.89; H10 1.08 2.55 1.92; H11 0.34 3.04 3.47; H12 1.53 1.70 3.42; Al(s) -0.02 0.09 -0.05; Cu(s) -1.64 1.93 -0.35"}}, "run_times": ["a search for a fragment's poses with the learned potential PET-MAD (84 atoms): 445 s on 16 vCPUs (Intel Xeon).", "a search for a step's saddles with the learned potential PET-MAD (84 atoms): 1,847 s on 16 vCPUs (Intel Xeon).", "rev-vdW-DF2 search for a saddle and its ends in our DFT code, with the learned potential PET-MAD choosing the steps (84 atoms): 667 s on 16 vCPUs (Intel Xeon).", "rev-vdW-DF2 relaxation of a slab in our DFT code (72 atoms): 53 s on 16 vCPUs (Intel Xeon).", "rev-vdW-DF2 single point on a slab in our DFT code, with a search for lower electronic states, 3 runs (72 to 84 atoms): 18 to 737 s each on 16 vCPUs (AMD EPYC, Intel Xeon).", "r²SCAN+rVV10 single point on a slab in our DFT code, with a search for lower electronic states, 2 runs (72 to 84 atoms): 152 to 403 s each on 16 vCPUs (Intel Xeon).", "optB88-vdW single point on a slab in our DFT code, with a search for lower electronic states, 2 runs (72 to 84 atoms): 28 to 73 s each on 16 vCPUs (AMD EPYC).", "RPBE single point on a slab in our DFT code, with a search for lower electronic states, 2 runs (72 to 84 atoms): 21 to 33 s each on 16 vCPUs (AMD EPYC).", "searches for saddles and their ends with a learned potential, and not DFT (84 atoms): 11 s on one shared H100.", "rev-vdW-DF2 force constants of an adsorbate by finite differences in our DFT code, 2 runs (84 atoms): 628 to 1,395 s each on 16 vCPUs (Intel Xeon)."]}